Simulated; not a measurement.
{"film": "Mo", "face": "Mo(110)", "precursor": "MoBr4", "co_reactants": ["H2"], "about": "A calculated cycle of thermal atomic layer deposition (ALD), in growth on one face of the film itself, so it says nothing of nucleation on another material. Its values are calculated, and use a measurement only where they say so. The precursor and the process may never have been tried, and volatility wasn't calculated. * marks an adsorbed species, (g) a gas and (s) a solid. Formulas show which atoms are joined, and no multiple bonds.", "caveat": "In rev-vdW-DF2's tests of this slab with Cl, CO and an adatom, a finer k-mesh than the energies' moved an energy of adsorption by up to 0.03 eV (1.5%), a wider cell (where the site was the same) by 0.02 eV (0.8%), and more held layers by 0.02 eV (0.9%), where the percentages are of those energies' mean size.", "series": ["Thermal ALD on Mo(110) with H2, in which the metal's precursor changes", "Thermal ALD on Mo(110) from MoBr4, in which the co-reactant changes", "Thermal ALD from MoBr4 and H2, in which the film or its face changes"], "conditions": "MoBr4 at 10 Pa for 2 s, then H2 at 100 Pa for 10 s, each followed by 5 s in vacuum.", "method": {"slab": "The slab was cut from the crystal at rev-vdW-DF2's lattice (a = 3.149 Å), and is 6.7 Å thick, with its lowest 50% of atoms held.", "dft": "Plane-wave PAW DFT in our DFT code. Each adsorbed fragment and each step was calculated alone on a slab about 11 to 14 Å wide. Learned potentials proposed poses and paths, and rev-vdW-DF2 gave the structures and the adsorbates' harmonic vibrations. r²SCAN+rVV10, optB88-vdW and RPBE are single points on those. optB88-vdW is close kin to rev-vdW-DF2, so their agreement shows little. RPBE has no dispersion, and can leave a molecule unbound on those structures, which acts as a false barrier to its landing, so its kinetics means little for bulky precursors.", "network": "The steps were listed by rule: the loss of each ligand, the scissions of small fragments, chosen transfers of H and of ligands, and the ways to volatile products. A step outside that list may be faster. A metal complex or silane that any of our cycles doses is taken only in the pose in which it lands, even where a step makes it on the face. Some have a form that is lower by 0.2 to about 2 eV, so such a step can be far too slow.", "rates": "Harmonic transition-state theory, on the adsorbates' own modes less a saddle's lowest, with those under 50 cm⁻¹ raised to that, and ideal gases with their full entropy. There's no tunnelling, and equivalent paths count once. Diffusion and a molecule's landing in its adsorbed state are assumed to have no barrier. An atom joins or leaves a solid, with no barrier, as a bare adatom. On a flat face a lone one usually lies well above the solid, so the last ligand may leave more easily at a real step or island. A metal atom can also do so with one of the face's O, as at a kink, and in a further run with one halogen. Either can give etching, which may or may not be real. Where DFT's layers of a compound film's own elements, or of Al or Zn, gather into islands, atoms also pass straight between those and the solids, which can speed etching as well as growth, though a step's values are a lone adatom's. Other atoms first have to leave theirs.", "simulation": "Our own mean-field rate equations, with 15 sites a nm² and nothing fitted to measurements, ran from the clean face for up to 100 cycles. Residues can go on building up for thousands, so even a growth that isn't marked as still changing may later fall, or stop. By-products never return, one with a metal, Si or B but no C or H leaves no faster than its vapour pressure in that functional allows (where it isn't also a reactant, and the calculated solids and 100 Pa of O2 can make it up; RPBE's is often many powers of ten above the others', and can give false etching), and the face keeps its structure. In a cycle, residues stay on top and block the face, and a solid that their chemical potentials favour is only noted. The precursor was also run by itself, on the steps that all its cycles on this face share, and once more with its metal's carbides, nitrides, oxides and phosphides free to grow and one atomic layer of the film within reach. Any carbon of its own can also become graphite, with no barrier, in a third such run, and in no other. In those three its own O, and its N except on a nitride, are crowded as its other fragments are. No other solid has a surface of its own, so the model can miss the growth of an oxide that ends a real window. The cycles ended sooner only where they repeated exactly, or were very slow to integrate. Any others are marked as still changing if their deposit varied by over 5% plus 0.005 atoms a nm² in the last 30, unless they swing. A swing's mean can depend on the time steps. Bare foreign adatoms that are under 1e-20 a site name no solid, unless the face also holds islands of them, or bare carbon chains.", "crowding": "A fragment's binding weakens as in DFT's layers of it, or of one with the same two or more atoms other than H, and steeply beyond the densest, which a small cell can make too sharp for a large ligand. Any other, and NH3, is raised by the layer's spreading pressure times its van der Waals footprint, and if it's volatile by at most its binding. Any attraction in DFT's layers is left out, unless single atoms gather into islands. A gas with a calculated vapour pressure counts as volatile above 1e-4 Pa, a sharp switch that can itself start or stop the growth. Only this cycle's own layers lend their curves, so another cycle on this face may crowd the same fragment differently. A molecule that may lie on top of the layer takes almost no room, so one that evaporates slowly can pile up past a layer. A metal complex's saddle is raised as its reactants are, and any other by the mean of its two sides. There are no hydrogen bonds between unlike species, so NH3 and H2O are hindered too much. In 5678 of our rev-vdW-DF2 calculations of a fragment or a saddle in a layer of another, made after this rule was chosen, the mean rise was 0.52 eV, and 0.80 eV by this rule, whose mean error was 0.50 eV (77% of the rises' mean size). 40% of those layers were of O, CO, Cl or F, and 75% on pure metals. A full layer can jam, since a step's products need their whole size in it, which can give a false lack of growth. Growth can be very sensitive to those sizes: making one residue 7% smaller cut one cycle's a hundredfold, and giving fragments that differ only in H their own sizes, in place of one, moved some onsets by over 200 K, in several functionals alike. The model also assumes that H crowds only H, that bare metal atoms crowd only each other, that a co-reactant's own O, N, halogen, Si, B, Al or Zn species crowd only each other (but for O beside a halide or oxide precursor), and that all the rest crowd each other. In DFT's layers those groups do crowd each other. The assumption stands in for a real layer's defects and for reactions on top of it, so the groups' amounts can add up to more than a real face holds. One further run has a single group."}, "checks_against_measurements": ["This model missed our pass mark against published processes (70% of each outcome right, and temperatures within 50 K, better than guessing their median and 75% in order). So did an earlier version, whose cases guided its changes. It ran at its own doses, on flat faces, and is fitted to no case, but wasn't built blind to any. Growth counted, self-limited or not, at any temperature that the paper tried, unless one foreign solid stayed favoured. The figures are rev-vdW-DF2's. Its new cases are too few for a pass. Of 6 processes that grew the metal, it grew it in 3, but all of those are just old cases with one more dose. In 6 that grew an oxide or a nitride, it grew no metal, but nothing else either. For 7 precursors, its temperatures of decomposition were a mean 219 K from the published ones (42% of the absolute temperature; +162 K with its sign), or 120 K (23%; +40 K) if their carbon can become graphite, against 85 K for guessing their median. Many of the published ones are only upper bounds, and one is disputed. On the old cases, which are no test of the changes, it grew the metal in 19 of the 24 that did (RPBE in 4, and rev-vdW-DF2 in 2 if every adsorbate crowds every other), and wrongly in 3 of the 11 that didn't. It was off by 78 K (16%; +58 K) in 18 lowest reported temperatures of growth, against 47 K for guessing, and by 267 K (50%; +255 K) in 8 of decomposition, or 126 K (24%; +37 K) with graphite, against 86 K. Temperatures outside 50 to 650 °C count as those ends, and without graphite 9 of the 15 precursors didn't decompose below 650 °C. Most of the processes that grew the metal burn the ligands of Ru, Rh or Ir, and none confirms the model's growth from a chloride, or of a silicide or an aluminide.", "Against the tabulated enthalpies of 26 whole reactions of 12 precursors (halides, carbonyls and RuO₄), for each molecule of precursor, the mean absolute error was 1.57 eV (47% of the mean size) in rev-vdW-DF2, 1.59 (47%) in r²SCAN+rVV10, 1.94 (57%) in optB88-vdW and 1.76 (52%) in RPBE. Every one was too far uphill in every method, so the methods' spread doesn't show this error. VASP repeated three of them in all but RPBE, and was a further 0.05 to 0.36 eV uphill (2% to 13% of the error). In rev-vdW-DF2, 93 differences between them of over 0.3 eV (5.1 on average) were 15% off, and 95% had the right sign. So rev-vdW-DF2 missed our pass mark (0.5 eV and 15%). For 3 that burn two precursors' ligands, the mean absolute error was 5.53 eV (8.9% of the mean size) in rev-vdW-DF2, 4.46 (7.1%) in r²SCAN+rVV10, 5.67 (9.1%) in optB88-vdW and 4.88 (7.8%) in RPBE. So rev-vdW-DF2 missed our pass mark (the same).", "Against 15 barriers of small molecules on Ru, Rh, Ir and NiAl, derived from measurements (three are those of functionals that match molecular beams, one of them RPBE), the mean absolute error was 0.41 eV (46% of the mean size) in rev-vdW-DF2, 0.50 (55%) in r²SCAN+rVV10, 0.35 (39%) in optB88-vdW and 0.16 (18%) in RPBE. On average rev-vdW-DF2 put the 7 from the gas 0.56 eV (77%) too low, the 5 splittings on the surface 0.29 eV (31%) too low and the 3 recombinations 0.28 eV (22%) too high. In rev-vdW-DF2, 29 differences between them of over 0.2 eV (0.87 on average) were 58% off, and 86% had the right sign. So rev-vdW-DF2 missed our pass mark (0.2 eV and 25%, with differences under 50% off and 85% right in sign). RPBE met it. Trends between faces are barely tested. No measured case had a halogen, a precursor or a large ligand, or was on Mo or a silicide.", "Against 9 binding energies of H, O and small molecules on Ru, Rh and Ir, derived from measurements, the mean absolute error was 0.33 eV (29% of the mean size) in rev-vdW-DF2, 0.49 (43%) in r²SCAN+rVV10, 0.33 (29%) in optB88-vdW and 0.29 (25%) in RPBE. In rev-vdW-DF2, all of them were too strong. RPBE's error is mostly that of NH₃ and two alkanes, which it binds too weakly or not at all. In rev-vdW-DF2, 7 differences between them of over 0.2 eV (0.61 on average) were 25% off, and 100% had the right sign. So rev-vdW-DF2 missed our pass mark (0.2 eV and 25%, with differences under 50% off and 85% right in sign). Trends between faces are barely tested. No measured case had a halogen, a precursor or a large ligand, or was on Mo or a compound."], "this_network": {"fragments": 10, "steps": {"with a saddle": 3, "with no saddle on their lowest proposed path": 2, "with an estimated top": 3, "dropped, since a fragment of theirs falls apart by itself": 3}, "layers": 2}, "how_steps_are_given": "Each functional's list is the reaction energy and the barrier (electronic, in eV), and log10 of the rate constant per second at 200, 300 and 400 °C. All are for the bare face, and count from reactants that lie apart, so crowding changes them. A rate is the constant times each reactant's coverage, and a landing's is for one site at its dose's pressure. The bonds and the prefactor are rev-vdW-DF2's, and the prefactor goes with the electronic barrier at 300 °C. The lists of fastest steps rank only scissions, chosen transfers and desorption, and not additions or most other reverse steps, which may be faster.", "cycle": {"simulation": "rev-vdW-DF2's at 400 °C", "outcome": "no growth of Mo", "route": "A closed route for one unit of film, which doesn't run at any useful rate. It's pieced together from the commonest steps in any of that simulation's cycles, with a preference for taking up a co-reactant and for ordinary by-products.", "net": {"reaction": "MoBr4(g) + 2 H2(g) → Mo(s) + 4 HBr(g)", "electronic energy, and free energy at 200, 300 and 400 °C with each gas at 1 bar, in eV": {"rev-vdW-DF2": [0.82, 0.17, 0.04, -0.08], "r²SCAN+rVV10": [1.23, 0.58, 0.45, 0.33], "optB88-vdW": [1.17, 0.52, 0.39, 0.27], "RPBE": [1.04, 0.39, 0.26, 0.14]}, "agreement": "The functionals agree on the sign at 300 °C, where they differ by up to 0.41 eV, or 144% of its mean size.", "by_other_methods": {"about": "Enthalpy at 298 K, partly from measurement. The gases and the solid's free atoms are in each method, in Gaussians, with rev-vdW-DF2's vibrations. The atoms condense by their elements' measured enthalpies of sublimation (CRC Handbook, 2000), and a compound forms from its elements in rev-vdW-DF2. It has no spin–orbit coupling, whose lowering of a heavy atom would put deposition further downhill. No rate or simulation uses it. Against the tabulated enthalpies of 12 reductions of gaseous halides and oxides by H₂, the mean absolute error was 0.46 eV (20% of the mean size) in ωB97M-V, 0.55 (23%) in ωB97M(2) and 0.35 (15%) in CCSD(T). So ωB97M-V missed our pass mark (0.5 eV and 15%). On the 26 reactions by which the slabs' methods were checked, the mean absolute error was 0.72 eV (21% of the mean size) in ωB97M-V, 0.85 (25%) in ωB97M(2) and 0.32 (9.4%) in CCSD(T). On the 3 that burn ligands, the mean absolute error was 1.68 eV (2.7% of the mean size) in ωB97M-V, 1.68 (2.7%) in ωB97M(2) and 0.32 (2.1%) in CCSD(T) (on the 1 that gave a value). No scored case had Rh or Ir.", "enthalpy_at_25_°C_eV": {"CCSD(T)": -0.17, "ωB97M-V": -0.33, "ωB97M(2)": 0.14}}}, "doses": [{"dose": "MoBr4", "sum": "MoBr4(g) → Mo(s) + 4 Br*", "steps": [{"step": "MoBr4(g) → MoBr4*", "rev-vdW-DF2": [-6.38, 0.0, 3.6, 3.6, 3.5], "r²SCAN+rVV10": [-6.63, 0.0, 3.6, 3.6, 3.5], "optB88-vdW": [-6.23, 0.0, 3.6, 3.6, 3.5], "RPBE": [-4.08, 0.0, 3.6, 3.6, 3.5]}, {"step": "MoBr4* → MoBr2* + 2 Br*, with no saddle by assumption", "note": "Many starts of MoBr4* fell apart as they relaxed on the learned potential PET-MAD, so the simulation lets it split and rejoin with no saddle, beside any path that has one. DFT didn't test that.", "reaction_energy_eV": {"rev-vdW-DF2": -0.76, "r²SCAN+rVV10": -0.69, "optB88-vdW": -0.8, "RPBE": -1.07}}, {"step": "MoBr2* → MoBr* + Br*", "rev-vdW-DF2": [-0.09, 0.23, 10.0, 10.5, 10.8], "r²SCAN+rVV10": [-0.15, 0.16, 10.8, 11.1, 11.3], "optB88-vdW": [-0.06, 0.29, 9.4, 9.9, 10.3], "RPBE": [-0.02, 0.43, 7.9, 8.7, 9.3], "bonds_at_the_saddle": "Mo–Br 3.33 Å", "log10_prefactor": 12.5}, {"step": "MoBr* → Mo* + Br*", "note": "Its lowest proposed path had no saddle. Any further barrier is the height of a pose on that path over the lowest one.", "rev-vdW-DF2": [-0.31, 0.0, 13.0, 13.1, 13.1], "r²SCAN+rVV10": [-0.32, 0.0, 13.0, 13.1, 13.1], "optB88-vdW": [-0.29, 0.0, 13.0, 13.1, 13.1], "RPBE": [-0.22, 0.0, 12.9, 12.8, 12.7], "log10_prefactor": 13.1}, {"step": "Mo* → Mo(s)", "reaction_energy_eV": {"rev-vdW-DF2": -1.12, "r²SCAN+rVV10": -1.18, "optB88-vdW": -1.03, "RPBE": -0.99}}]}, {"dose": "H2", "sum": "2 H2(g) + 4 Br* → 4 HBr(g)", "steps": [{"step": "H2(g) → H2*", "times": "2", "rev-vdW-DF2": [-0.4, 0.0, 5.8, 5.7, 5.7], "r²SCAN+rVV10": [-0.49, 0.0, 5.8, 5.7, 5.7], "optB88-vdW": [-0.35, 0.0, 5.8, 5.7, 5.7], "RPBE": [-0.21, 0.0, 5.8, 5.7, 5.7]}, {"step": "H2* → 2 H*, with no saddle by assumption", "times": "2", "note": "Many starts of H2* fell apart as they relaxed on the learned potential PET-MAD, so the simulation lets it split and rejoin with no saddle, beside any path that has one. DFT didn't test that.", "reaction_energy_eV": {"rev-vdW-DF2": -1.01, "r²SCAN+rVV10": -1.13, "optB88-vdW": -0.99, "RPBE": -0.95}}, {"step": "Br* + H* → HBr*", "times": "4", "rev-vdW-DF2": [2.56, 2.64, -13.7, -8.8, -5.3], "r²SCAN+rVV10": [2.78, 2.86, -16.1, -10.8, -7.0], "optB88-vdW": [2.56, 2.62, -13.5, -8.6, -5.2], "RPBE": [2.48, 2.48, -12.5, -7.8, -4.5], "bonds_at_the_saddle": "Br–H 1.47 Å", "log10_prefactor": 14.4}, {"step": "HBr* → HBr(g)", "times": "4", "rev-vdW-DF2": [0.52, 0.52, 9.7, 10.5, 11.1], "r²SCAN+rVV10": [0.58, 0.58, 9.0, 9.9, 10.6], "optB88-vdW": [0.5, 0.5, 9.8, 10.6, 11.2], "RPBE": [-0.05, 0.0, 13.0, 13.1, 13.1], "log10_prefactor": 15.1}]}]}, "competing_reactions": {"fastest_steps_of_each_reactant_and_ligand": {"MoBr4*": [{"step": "MoBr4* → MoBr2* + 2 Br*, with no saddle by assumption", "values": "as above"}, {"step": "MoBr4* → MoBr* + 3 Br*", "note": "Its top isn't a converged saddle, but is held where a learned potential's was. In DFT further bonds parted beyond its top. No minimum was found for MoBr3*, whose pieces stand for it.", "rev-vdW-DF2": [-0.85, 0.0, 12.1, 12.1, 12.1], "r²SCAN+rVV10": [-0.84, 0.0, 12.2, 12.1, 12.1], "optB88-vdW": [-0.86, 0.0, 12.1, 12.1, 12.1], "RPBE": [-1.09, 0.0, 12.1, 12.1, 12.1], "log10_prefactor": 12.1}, {"step": "MoBr4* → MoBr4(g)", "rev-vdW-DF2": [6.38, 6.38, -49.0, -37.4, -29.2], "r²SCAN+rVV10": [6.63, 6.63, -51.6, -39.5, -31.0], "optB88-vdW": [6.23, 6.23, -47.4, -36.1, -28.1], "RPBE": [4.08, 4.08, -24.5, -17.1, -12.0], "log10_prefactor": 18.7}], "H2*": [{"step": "H2* → 2 H*", "rev-vdW-DF2": [-1.01, 0.07, 12.9, 12.9, 13.0], "r²SCAN+rVV10": [-1.13, 0.05, 13.0, 13.1, 13.1], "optB88-vdW": [-0.99, 0.09, 12.7, 12.8, 12.8], "RPBE": [-0.95, 0.07, 12.9, 12.9, 12.9], "bonds_at_the_saddle": "H–H 1.02 Å", "log10_prefactor": 13.5}, {"step": "H2* → H2(g)", "rev-vdW-DF2": [0.4, 0.4, 10.5, 11.1, 11.6], "r²SCAN+rVV10": [0.49, 0.49, 9.5, 10.3, 10.9], "optB88-vdW": [0.35, 0.35, 11.0, 11.6, 11.9], "RPBE": [0.21, 0.21, 12.6, 12.8, 13.0], "log10_prefactor": 14.7}]}, "the_precursor_alone": {"about": "One dose and purge of the precursor on the clean face at 400 °C, in rev-vdW-DF2's simulation.", "gases_given_off_less_taken_up_per_nm2": {"MoBr4(g)": -1.8, "Br2(g)": 0.088}, "left_on_each_nm2": {"Br*": 7.2}, "one_of_its_routes": "MoBr4(g) → Mo(s) + 4 Br*", "steps": [{"step": "MoBr4(g) → MoBr4*", "values": "as above"}, {"step": "MoBr4* → MoBr2* + 2 Br*, with no saddle by assumption", "values": "as above"}, {"step": "MoBr2* → MoBr* + Br*", "values": "as above"}, {"step": "MoBr* → Mo* + Br*", "values": "as above"}, {"step": "Mo* → Mo(s)", "values": "as above"}]}, "by_thermodynamics": {"about": "Each reactant's most favourable overall reaction by itself or with the film, whatever its rate, among the calculated solids and this network's gases, by rev-vdW-DF2's free energy at 300 °C.", "MoBr4": {"reaction": "Mo(s) + MoBr4(g) → 2 MoBr2(s)", "electronic energy, and free energy at 200, 300 and 400 °C with each gas at 1 bar, in eV": {"rev-vdW-DF2": [-2.62, -1.41, -1.17, -0.94], "r²SCAN+rVV10": [-2.61, -1.39, -1.16, -0.92], "optB88-vdW": [-2.76, -1.55, -1.31, -1.08], "RPBE": [-1.09, 0.12, 0.36, 0.59]}, "agreement": "The functionals disagree on the sign at 300 °C, where they differ by up to 1.67 eV, or 167% of its mean size."}, "H2": "none"}, "decomposition_in_the_gas": {"method": "Single points in Gaussian bases in our DFT code, on PBE0-D3(BJ) structures, for the single steps that a search with the learned potential OrbMol-v2 found likeliest. Saddles have transition-state theory's rates, and bonds that break without one a ceiling, from rejoining at every collision. The rates are for 10 Pa of the vapour in 100 Pa of N2, and are forward ones alone, so less is lost where the products rejoin. Surfaces, chains and routes of several steps aren't counted, and can be far faster. Against 5 measured rates of silanes' and aluminium alkyls' eliminations at high pressure, the rates were off by a mean factor of 18.1 in ωB97M-V, 19.8 in PBE0-D3(BJ) and 86.0 in r²SCAN-D4. As free-energy barriers, in ωB97M-V, 8 differences between them of over 0.2 eV (0.68 on average) were 29% off, and 100% had the right sign. So ωB97M-V missed our pass mark (tenfold, with differences under 50% off and 85% right in sign). No transition metal's rate was checked, nor the slowing at low pressure. These rates aren't in the simulation.", "MoBr4": {"fastest_at_400_°C": "MoBr4 → MoBr3 + Br", "log10 of a ceiling on the calculated channels' forward rate per second at 200, 300 and 400 °C": {"ωB97M-V": [-12.1, -7.7, -4.7], "PBE0-D3(BJ)": [-14.4, -9.6, -6.3], "r²SCAN-D4": [-16.7, -11.4, -7.8], "ωB97M(2)": [-14.8, -9.8, -6.5], "CCSD(T)": [-13.7, -9.0, -5.8]}}, "H2": {"fastest_at_400_°C": "H2 → 2 H", "log10 of a ceiling on the calculated channels' forward rate per second at 200, 300 and 400 °C": {"ωB97M-V": [-39.8, -31.6, -25.8], "PBE0-D3(BJ)": [-38.0, -30.1, -24.5], "r²SCAN-D4": [-39.4, -31.3, -25.6], "ωB97M(2)": [-39.8, -31.6, -25.8], "CCSD(T)": [-40.2, -31.9, -26.1]}}}}, "simulated_growth": {"about": "Simulated every 25 °C. Growth is the metal's atoms a nm² in the last cycle, and counts from 0.15. It's unlimited, as in chemical vapour deposition, if it's over 30 or if a dose of the precursor by itself still deposits over a quarter as much after 200 to 1,900 s of it, on the shared steps, which lack any traps or routes that this cycle's add. That deposit may then still be changing, by tenfold or more. What one reactant deposits otherwise is named at about that share, and etching is a net loss of the metal. Such rates assume an endless supply of gas. Self-limited growth needn't be saturated, since the cycle may clear the residues that stop a reactant by itself. A window is where growth is self-limited, the metal's share of the deposit is within 9 at.% of the film's, the precursor doesn't go on depositing with its residues, and no foreign solid is named. One is named only if it's favoured at the end of every dose (in unlimited growth, of the precursor's), among the elements and the incomplete set of compounds, nearly all binary, that were calculated. The face also has to hold over one atom a nm² of each of its foreign elements, even if only in whole ligands, so a solid may be favoured within a window too. Of several, the one that gains most for each of its atoms is named, though another may be more stable. All four functionals put every checked deposition from a halide, a carbonyl or RuO4 too far uphill, by about half of its enthalpy's mean size, so a lack of growth, or etching, may be false even where they agree.", "doubt": "Up to 400 °C the film is etched as MoBr3 in only some functionals (375 to 400 °C in RPBE), so that may be their error. At 375 °C that gas's vapour pressure is about 1e-4 Pa in rev-vdW-DF2, 1e-6 Pa in r²SCAN+rVV10, 1e-5 Pa in optB88-vdW and 1e7 Pa in RPBE.", "rev-vdW-DF2": {"outcomes": {"50 to 125 °C": "no growth of Mo, with solid MoBr2 favoured", "150 to 425 °C": "no growth of Mo", "450 to 650 °C": "unlimited growth"}, "°C": [100, 150, 200, 250, 300, 350, 400], "Mo in a cycle": [0, 0, 0, 0, 0, 0.022, 0.055], "Mo from the precursor alone": [0, 0, 0, 0, 0, 0.02, 0.054], "at_400_°C_where_the_cycles_give_no_growth": {"left_on_each_nm2": {"Br*": 7.1}, "most_limiting_step": "2 Br* → Br2(g), in the dose and purge of MoBr4. Its barrier on the bare face is 5.62 eV. Made ten times faster both ways, it raises the growth a few cycles later from 0.055 to 0.2, the most of 6 tried that pile up no residue. Over the last 20 of 200 more cycles the mean growth is 0.2 with that haste, and 0.055 without."}}, "r²SCAN+rVV10": {"outcomes": {"50 to 150 °C": "no growth of Mo, with solid MoBr2 favoured", "175 to 525 °C": "no growth of Mo", "550 to 650 °C": "unlimited growth"}, "°C": [100, 150, 200, 250, 300, 350, 400], "Mo in a cycle": [0, 0, 0, 0, 0, 0, 0], "Mo from the precursor alone": [0, 0, 0, 0, 0, 0, 0], "at_400_°C_where_the_cycles_give_no_growth": {"left_on_each_nm2": {"Br*": 7.2}, "most_limiting_step": "Br* + H* → HBr*, in the dose and purge of H2. Its barrier on the bare face is 2.86 eV. Made ten times faster both ways, it raises the growth a few cycles later from 0.0046 to 0.0076, the most of 8 tried that pile up no residue. Over the last 20 of 200 more cycles the mean growth is 0.0076 with that haste, and 0.0046 without."}}, "optB88-vdW": {"outcomes": {"50 to 150 °C": "no growth of Mo, with solid MoBr2 favoured", "175 to 450 °C": "no growth of Mo", "475 °C": "unlimited growth, with solid MoBr2 favoured", "500 to 650 °C": "unlimited growth"}, "°C": [100, 150, 200, 250, 300, 350, 400], "Mo in a cycle": [0, 0, 0, 0, 0, 0.01, 0.024], "Mo from the precursor alone": [0, 0, 0, 0, 0, 0.0088, 0.022], "at_400_°C_where_the_cycles_give_no_growth": {"left_on_each_nm2": {"Br*": 7.1}, "most_limiting_step": "2 Br* → Br2(g), in the dose and purge of MoBr4. Its barrier on the bare face is 5.60 eV. Made ten times faster both ways, it raises the growth a few cycles later from 0.024 to 0.097, the most of 8 tried that pile up no residue. Over the last 20 of 200 more cycles the mean growth is 0.097 with that haste, and 0.024 without."}}, "RPBE": {"outcomes": {"50 to 350 °C": "no growth of Mo", "375 to 650 °C": "etching"}, "°C": [100, 150, 200, 250, 300, 350, 400], "Mo in a cycle": [0, 0, 0, 0, 0, -0.09, -0.92], "Mo from the precursor alone": [0, 0, 0, 0, 0, -0.1, -1.0], "at_350_°C_where_the_cycles_give_no_growth": {"left_on_each_nm2": {"Br*": 7.1}}}, "rev-vdW-DF2, if every adsorbate crowds every other": {"50 to 125 °C": "no growth of Mo, with solid MoBr2 favoured", "150 to 425 °C": "no growth of Mo", "450 to 650 °C": "unlimited growth"}, "rev-vdW-DF2, if a metal atom can join or leave the film with one halogen, as at a kink": {"50 to 125 °C": "no growth of Mo, with solid MoBr2 favoured", "150 to 425 °C": "no growth of Mo", "450 to 650 °C": "unlimited growth"}}, "one_simulated_cycle": {"about": "Cycle 3 of rev-vdW-DF2's simulation at 400 °C, on each nm². Only the largest amounts are given.", "doses": [{"dose": "MoBr4", "gases_given_off_less_taken_up": {"Br2(g)": 0.099, "MoBr4(g)": -0.057}, "left_after_its_purge": {"Br*": 7.2}}, {"dose": "H2", "gases_given_off_less_taken_up": {"HBr(g)": 0.023, "H2(g)": -0.012}, "left_after_its_purge": {"Br*": 7.1}}]}, "simulated_window_up_to_400_°C": {"rev-vdW-DF2": "none", "r²SCAN+rVV10": "none", "optB88-vdW": "none", "RPBE": "none", "agreement": "No functional has one.", "rev-vdW-DF2, if every adsorbate crowds every other": "none", "rev-vdW-DF2, if a metal atom can join or leave the film with one halogen, as at a kink": "none"}}